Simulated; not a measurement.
{"formula": "PdAuGa4", "space_group": "I4_1/amd", "property": "Mössbauer parameters", "of": {"nucleus": "197Au"}, "method": {"name": "r²SCAN", "program": "dft", "known_error": "Those of linear gold(I) were 11 to 38% too small, and those of square-planar gold(III) up to 1.9 mm/s off, most of all where the measured one is near zero."}, "notes": ["Spin–orbit coupling is left out, which can move the gradients at and beside Au. In our tests it moved some heavy elements' by next to nothing, and Bi's in Bi₂Se₃ by over half.", "The line was fitted to shifts from −1.47 to +2.45 mm/s, so one outside that range may be further off."], "values": {"sites": {"Au": {"isomer_shift_mm_per_s": null, "quadrupole_splitting_mm_per_s": 0.19, "Vzz_1e21_V_per_m2": 1.83, "asymmetry": 0, "Vzz_axis": "along c"}}}, "structure": {"origin_choice": 2, "cell": {"a": 6.026, "c": 11.955}, "sites": [["Pd", "4a", 0, 0.75, 0.125], ["Au", "4b", 0, 0.25, 0.375], ["Ga", "16f", 0.2387, 0, 0]], "relaxed_in": "r²SCAN", "starting_structure": "a calculated one from the Alexandria database"}, "ground_state": {"method": "r²SCAN", "program": "dft", "energy_above_hull_meV_per_atom": 3, "magnetic_order": "none"}, "notes_on_the_results": {"notes": ["The parameters are for atoms at rest. Velocities are for the γ ray of 77.3 keV. The splitting has the sign of eQVzz, for the ground level's tabulated quadrupole moment Q of +547 mb (Stone, IAEA, INDC(NDS)-0833, 2021).", "At Au the isomer shift comes out as +4.65 mm/s.", "At Au, a coarser mesh of k-points changes the quadrupole splitting by 0.03 mm/s.", "By Löwdin's projections in the DFT code, Au's d orbitals hold 9.50 electrons, and dxy + dx²−y² − (dxz + dyz)/2 − dz² is −0.01, with z along the axis of Vzz. These counts move charge from anions to cations, so they compare only between sites with like neighbours, and to about 0.03 electron. A positive imbalance makes Vzz more positive, but uneven p orbitals, which aren't counted, often outweigh it.", "The isomer shift is against a source in Pt, from the density at the nucleus by a straight line that is fitted to the measured shifts of 12 sites. It misses those by nearly a fifth of their range, so the shift isn't given as a value.", "The remaining notes are on the crystal's structure and ground state.", "The crystal's relaxation began in space group Imma with 12 atoms in the primitive cell, and ended within 0.03 Å of the higher symmetry of space group I4_1/amd."]}, "run_times": {"this_property": ["r²SCAN single point with electric field gradients (12 atoms, 864 k-points): 46 s on 4 vCPUs (Intel Xeon).", "r²SCAN single point with electric field gradients on a coarser k-mesh as a check (12 atoms, 432 k-points): 24 s on 4 vCPUs (Intel Xeon).", "r²SCAN single point (12 atoms, 432 k-points): 25 s on 4 vCPUs (Intel Xeon).", "Together these used 6.3 vCPU-minutes."]}}